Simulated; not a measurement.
{"formula": "Y2FeCo2", "space_group": "Immm", "property": "plasma frequency and Fermi velocity", "method": {"name": "r²SCAN", "program": "The DFT code and BoltzTraP2 26.3.1", "known_error": "In our tests on 28 metals, its plasma frequencies missed the measured ones by 13% in the median and were mostly too high, most of all in the magnets Fe and FeSn, at 1.7 and 2.6 times the measured."}, "notes": ["BoltzTraP2 interpolated the bands from 504 irreducible k-points. The sums over the Fermi surface are at 300 K, without spin–orbit coupling. The plasma frequency is Drude's, unscreened. All electrons are taken to have one mean free path λ, which isn't calculated. Correlations that make electrons heavier are left out.", "These are the figures of the magnetic order that is given, and can change much with that order.", "The remaining notes are on the crystal's structure and ground state.", "r²SCAN puts the magnetic metals Cr, Fe and Co too low in energy beside many of their compounds, so one that has been made can seem unstable, most of all where that element is among its competing phases.", "r²SCAN can give a metal moments that are too large, or that the real one lacks, and can choose the wrong order."], "structure": {"cell": {"a": 4.019, "b": 5.198, "c": 8.656}, "sites": [["Y", "4i", 0, 0, 0.2995], ["Fe", "2b", 0, 0.5, 0.5], ["Co", "4g", 0, 0.2677, 0]], "relaxed_in": "r²SCAN", "starting_structure": "a calculated one from the Alexandria database"}, "values": {"plasma_frequency_eV": 2.69, "rms_fermi_velocity_1e5_m_per_s": 2.83, "resistivity_times_mean_free_path_1e-16_ohm_m2": 20.1, "lowest_plasma_frequency_eV": 2.34, "highest_plasma_frequency_eV": 3.07, "resistivity_times_mean_free_path_along_best_axis_1e-16_ohm_m2": 15.5, "resistivity_times_mean_free_path_along_worst_axis_1e-16_ohm_m2": 25.3}, "ground_state": {"method": "r²SCAN", "program": "dft", "energy_above_hull_meV_per_atom": 56, "magnetic_order": "antiferromagnetic"}, "notes_on_the_results": {"notes": ["The plasma frequency is 3.07 eV along a, 2.61 along b and 2.34 along c, with a root mean square of 2.69. On their own k-mesh, these sums have 0.63 states per eV and atom at the Fermi level.", "The resistivity times λ is 15.5 × 10⁻¹⁶ Ω m² along a, 22.2 along b and 25.3 along c, with a harmonic mean of 20.1."]}, "run_times": {"this_property": ["r²SCAN single point with band energies, 5 runs (10 atoms, 480 k-points, spin-polarised): from 17 s (bands at 90 k-points) to 35 s (bands at 504 k-points) on 16 vCPUs (AMD EPYC), summing to 2.2 min.", "BoltzTraP2, band interpolation and Boltzmann transport, 3 runs (10 atoms, 16 bands): from 7 s (210 irreducible k-points) to 9 s (504 irreducible k-points) on 4 vCPUs (AMD EPYC), summing to 24 s.", "Together these used 36 vCPU-minutes."]}}